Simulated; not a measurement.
{"formula": "Ba2GeTe3", "space_group": "C2/c", "property": "refractive index and optical absorption", "method": {"name": "r²SCAN+rVV10 by independent particles, moved to HSE06's gap, without excitons, local fields, phonons or spin–orbit coupling", "program": "dft", "known_error": "In our tests on 54 crystals with direct gaps over 1.2 eV, it missed the refractive index measured below the gap by 3% on average, while Abbe numbers were about a quarter too high, and absorption near the edge was often only half the measured."}, "notes": ["If p, d or f levels of Te form a band edge, spin–orbit coupling mixes them, which can brighten a weak or forbidden transition, though not one that parity forbids, and can shrink the spread between polarisations.", "The onsets share the error of HSE06's gap. In our tests on 150 semiconductors to which it gave 1 to 4 eV, HSE06 missed the measured gap by 0.3 eV on average, and was up to about 1 eV too narrow in ionic ones.", "The remaining notes are on the crystal's structure and ground state.", "The gap in r²SCAN+rVV10 is typically 20 to 30% too narrow, by our tests."], "caution": "Some of these results are doubtful; see the notes after them.", "values": {"refractive_index_at_long_wavelengths": 2.77, "electronic_permittivity": 7.68, "refractive_index_at_589_nm": 3.18, "refractive_index_at_589_nm_by_polarisation": {"along b": 2.93, "perpendicular to the bc plane": 3.21, "along c": 3.39}, "birefringence_at_long_wavelengths": 0.28, "birefringence_at_589_nm": 0.468, "abbe_number": null, "onset_of_direct_absorption_at_1_per_μm_eV": 2.67, "onset_above_band_gap_eV": 0.41, "onset_of_direct_absorption_at_10_per_μm_eV": 2.86, "direct_absorption_at_589_nm_per_μm": 0, "efficiency_of_an_ideal_solar_cell_0.5_μm_thick_by_direct_absorption_percent": 8.4}, "structure": {"cell": {"a": 15, "b": 6.908, "c": 9.44, "beta": 108.35}, "sites": [["Ba", "8f", 0.1721, 0.0013, 0.0859], ["Ge", "4e", 0, 0.4563, 0.25], ["Te", "4e", 0, 0.0591, 0.25], ["Te", "8f", 0.1467, 0.4991, 0.5735]], "relaxed_in": "r²SCAN+rVV10", "starting_structure": "a calculated one from the Alexandria database"}, "ground_state": {"method": "r²SCAN+rVV10", "program": "dft", "energy_above_hull_meV_per_atom": 134, "magnetic_order": "none"}, "notes_on_the_results": {"notes": ["Every transition is moved up by 0.38 eV, which makes the least direct gap 2.39 eV, as in HSE06. The band gap in HSE06 is 2.26 eV, and without phonons nothing is absorbed between the two.", "The transition across r²SCAN+rVV10's least direct gap, at Γ, is forbidden or nearly so: its Kane energy 2|p|²/m is under 0.01 eV. The first transition at that point whose mean Kane energy is 1 eV or more lies 0.54 eV higher.", "Some polarisation reaches 1 per μm at 2.65 eV, and at 2.74 eV all of them do, a spread of 0.09 eV. The first polarisation lies at 3° from c and the last along b, 90° apart.", "Up to 9 eV, the mean ε₂, smoothed by 0.1 eV, has a peak of 17 at 3.5 eV.", "The mean index rises by 0.5079 from 656 to 486 nm, for an Abbe number of 4.3, which doesn't count, since the crystal absorbs at or near those wavelengths.", "Sunlight (AM1.5G) offers 9.6 mA/cm² above the band gap of 2.26 eV, of which a film 500 nm thick on a mirror, with no reflection at its front, absorbs 4.7 by direct transitions. With only the radiative loss of a perfect absorber with that gap, a film's efficiency would be 8.4%.", "Spin–orbit coupling, which is left out, narrows the least direct gap by 0.19 eV, and may move the onsets by as much."]}, "run_times": {"this_property": ["HSE06 single point with band energies (12 atoms, 30 k-points, bands at 6 k-points): 26 s on 32 vCPUs (AMD EPYC).", "r²SCAN+rVV10 single point with independent-particle optics (12 atoms, 36 k-points, 180 bands, k·p interpolation between the k-points): 93 s on 4 vCPUs (AMD EPYC).", "r²SCAN+rVV10 single point with independent-particle optics (12 atoms, 36 k-points, 1 k-point for the optics, 46 empty bands): 52 s on 4 vCPUs (AMD EPYC).", "Together these used 24 vCPU-minutes."]}}